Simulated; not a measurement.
{"formula": "BaCa2Pt9", "space_group": "R-3m", "property": "orbital make-up of the electronic states", "method": {"name": "r²SCAN, with Löwdin's projections of the states", "program": "our DFT code", "known_error": "In our tests on 61 crystals, our DFT code and VASP agreed within 0.05 eV on a centre and 1 point on a share nine times in ten, but another choice of orbitals often changes a share by 10 to 60% of itself, and typically moves a centre by 0.1 eV, or by 0.3 for an early metal's d and 0.7 for a metal's p."}, "notes": ["Our DFT code projects the states on free atoms' orbitals, made orthogonal by Löwdin's method, and our own script averages over energy, so counts and shares are approximate.", "A shell's centre is the mean energy of the middle 80% of its filled states, over all its element's atoms, and its marks are the means around their 10% and 90% points. Its count includes its share of the bonds, so a formally empty shell has one too.", "Energies are from the Fermi level, and states are counted down to −12 eV, or −17 for Ba 5p. A shell may have gaps between its marks, so its centre is a mean and needn't be a level. Weight in a distant band can pull a mark far out, and the centre too.", "Densities of states are of both spins, and are converged to about 5%, except beside narrow peaks and in dips. Those at the Fermi level are averaged over about 0.1 eV, so beside a steep edge they take in its tail.", "The rest of the states lies in shells that aren't named, such as most elements' outer s, or in no orbital, as between the atoms. Most metals' empty p shells aren't projected on, so their neighbours' counts and shares take in part of that weight.", "The empty d shells of Ba and Ca are projected on for the shares, and not for the counts.", "The d shells of Ba and Ca are wide enough to take in part of the neighbours' states, so their weight at the Fermi level can be too high.", "These states are calculated without spin–orbit coupling, which would split Ba 5p and Pt 5d."], "structure": {"cell": {"a": 5.471, "c": 26.322}, "sites": [["Ba", "3a", 0, 0, 0], ["Ca", "6c", 0, 0, 0.1418], ["Pt", "3b", 0, 0, 0.5], ["Pt", "6c", 0, 0, 0.3315], ["Pt", "18h", 0.1653, 0.8347, 0.2482]], "relaxed_in": "r²SCAN", "starting_structure": "a calculated one from the Alexandria database"}, "values": {"filled_shells": {"Ba 5p": {"electrons_per_atom": 6.0, "centre_eV": -12.75, "lower_mark_eV": -12.8, "upper_mark_eV": -10.8}, "Pt 5d": {"electrons_per_atom": 9.1, "centre_eV": -3.14, "lower_mark_eV": -5.3, "upper_mark_eV": -1.0}}, "states_at_the_fermi_level_per_eV_per_atom": 0.46, "mean_states_per_eV_per_atom_in_ranges_from_the_fermi_level": {"−1.5 to 0 eV": 0.94, "−0.3 to 0 eV": 0.51, "0 to 0.3 eV": 0.51, "0 to 1.5 eV": 0.4}, "shares_at_the_fermi_level_percent": {"Pt 5d": 77, "Ba 5d": 3, "Ca 3d": 3, "the rest": 17}, "states_at_the_fermi_level_per_eV_per_atom_of_its_element": {"Ba 5d": 0.17, "Ca 3d": 0.082, "Pt 5d": 0.47}}, "ground_state": {"method": "r²SCAN", "program": "our DFT code", "energy_above_hull_meV_per_atom": 0, "magnetic_order": "none"}, "notes_on_the_results": {"notes": ["Within 1.5 eV of the Fermi level the density of states, per eV and atom and averaged over about 0.1 eV, is highest (1.48) at −1.20 eV. Within 1.5 eV of the Fermi level it is lowest (0.21) at +1.15 eV."]}, "run_times": {"this_property": ["Our DFT code, r²SCAN single point with density of states, 2 runs (12 atoms, 8×8×8 k-mesh, 14×14×14 k-mesh for the density of states): 35 to 41 s each on 16 vCPUs (AMD EPYC).", "Of these, the runs added for the analysis of the shells (methods run: r²SCAN) used 11 vCPU-minutes.", "Of these, the runs added for the analysis of the Fermi level (methods run: r²SCAN) used 9.3 vCPU-minutes.", "A calculation may also rest on runs that weren't added for it."]}}